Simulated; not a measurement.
{"formula": "TlBa5I4", "space_group": "I4/m", "property": "electric field gradients and quadrupole couplings", "method": {"name": "r²SCAN+rVV10", "program": "dft", "known_error": "In our tests on 74 crystals, 83 quadrupole couplings of various elements lay typically 10% from the measured ones, and within 25% four times in five, though small ones can be far off."}, "notes": ["The gradients are for atoms at rest. Vzz is the tensor's principal value of largest size. A coupling is the size of eQVzz/h, for the isotope's tabulated quadrupole moment Q (Stone, IAEA, INDC(NDS)-0833, 2021). A site's number counts its element's sites in the structure's order.", "Spin–orbit coupling is left out, which can move the gradients at and beside Tl and I. In our tests it moved some heavy elements' by next to nothing, and Bi's in Bi₂Se₃ by over half.", "We haven't compared a gradient at Tl with measurement, so the known error doesn't cover it."], "caution": "Some of these results are doubtful; see the notes after them.", "values": {"sites": {"Tl": {"Vzz_1e21_V_per_m2": 9.81, "asymmetry": 0.0}, "Ba1": {"Vzz_1e21_V_per_m2": -14.9, "asymmetry": 0.0, "isotope": "137Ba", "quadrupole_coupling_size_MHz": 84.8, "highest_NQR_line_MHz": 42.4}, "Ba2": {"Vzz_1e21_V_per_m2": -7.56, "asymmetry": 0.14, "isotope": "137Ba", "quadrupole_coupling_size_MHz": 43.1, "highest_NQR_line_MHz": 21.6}, "I": {"Vzz_1e21_V_per_m2": -2.69, "asymmetry": 0.92, "Vzz_axis": "at right angles to c (towards a neighbouring Ba)", "isotope": "127I", "quadrupole_coupling_size_MHz": 44.7, "highest_NQR_line_MHz": 12.0}}}, "structure": {"cell": {"a": 11.158, "c": 6.999}, "sites": [["Tl", "2a", 0, 0, 0], ["Ba", "2b", 0, 0, 0.5], ["Ba", "8h", 0.0997, 0.2846, 0], ["I", "8h", 0.1921, 0.593, 0]], "relaxed_in": "r²SCAN+rVV10", "starting_structure": "a calculated one from the Alexandria database"}, "ground_state": {"method": "r²SCAN+rVV10", "program": "dft", "energy_above_hull_meV_per_atom": 0, "magnetic_order": "none"}, "notes_on_the_results": {"notes": ["By Löwdin's projections, I's p orbital along the axis of Vzz holds 1.75 electrons, and the two across it 1.74 each on average. These counts move charge from anions to cations, so they compare only between sites with like neighbours, and to about 0.03 electron. In our tests an imbalance of under 0.2 electron followed the gradient poorly.", "At Tl, Ba1 and Ba2, a coarser mesh of k-points may change the gradient by up to a quarter, or by 0.04 × 10²¹ V/m² where it is small.", "Where the asymmetry is near 1, Vzz's sign and axis say little."]}, "run_times": {"this_property": ["r²SCAN+rVV10 single point with electric field gradients, 2 runs (10 atoms): 42 s (1,215 k-points) and 45 s (500 k-points) on 16 vCPUs (Intel Xeon).", "r²SCAN+rVV10 single point (10 atoms, 256 k-points): 25 s on 16 vCPUs (Intel Xeon).", "Together these used 30 vCPU-minutes."]}}